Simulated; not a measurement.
{"formula": "KAsSe2", "space_group": "Cc", "property": "an insulator's gap by self-consistent GW, with excitons in the screening", "method": {"name": "QSGW with the vertex, starting from the crystal as relaxed in r²SCAN+rVV10", "program": "VASP 6.6.1; our DFT code", "as_run": ["QSGW with the vertex, by VASP on top of our DFT code's G₀W₀, on the structure that r²SCAN+rVV10 relaxed in our DFT code, without spin–orbit coupling or phonons. Starting from HSE06, the levels and orbitals are iterated in both G and the screening, first plainly and then with the attraction between electrons and holes in the screening."], "by_quantity": ["band gap, least direct gap: QSGW with the vertex"], "in_general": "Quasiparticle self-consistent GW, with a vertex that adds the attraction between electrons and holes to its screening, and so removes most of plain QSGW's excess. A like method missed measured gaps by 0.3 eV on average over 101 crystals (Großmann and colleagues, 2025). Spin–orbit coupling and phonons, which both narrow gaps, are left out. Our DFT code calculates the first step and VASP the further cycles. Our own scripts extrapolate the first step in plane waves and k-points, add the cycles' change, corrected for their coarse mesh, and interpolate onto denser bands.", "caveats": ["The vertex's step is from 3 k-points, with 48 filled bands and 69 empty ones. The numerical error is about ±0.24 eV, its largest part from the vertex's bands and cycles.", "It is sometimes given in P1, a subgroup of this structure's Cc."]}, "notes": ["QSGW with the vertex, by VASP on top of our DFT code's G₀W₀, on the structure that r²SCAN+rVV10 relaxed in our DFT code, without spin–orbit coupling or phonons. Starting from HSE06, the levels and orbitals are iterated in both G and the screening, first plainly and then with the attraction between electrons and holes in the screening.", "The attraction between electrons and holes makes the electrons screen more strongly, and that is what narrows the gap."], "structure": {"cell": {"a": 7.72, "b": 10.449, "c": 12.673, "beta": 108.74}, "sites": [["K", "4a", 0, 0.028, 0], ["K", "4a", 0.0606, 0.2808, 0.7653], ["As", "4a", 0.014, 0.4275, 0.4419], ["As", "4a", 0.0683, 0.3412, 0.173], ["Se", "4a", 0.3057, 0.4881, 0.2085], ["Se", "4a", 0.3557, 0.2259, 0.004], ["Se", "4a", 0.3409, 0.0529, 0.7416], ["Se", "4a", 0.3773, 0.1285, 0.4764]], "relaxed_in": "r²SCAN+rVV10", "starting_structure": "a calculated one from the Materials Project"}, "values": {"band_gap_by_QSGW_with_the_vertex_in_eV": 3.05, "least_direct_gap_by_QSGW_with_the_vertex_in_eV": 3.12}, "notes_on_the_results": {"notes": ["Band gap by QSGW with the vertex: 3.05 eV, indirect, from a point near k = (0, 0.35, 0) to a point near k = (0.05, 1, −0.21). The least direct gap is 3.12 eV, at a point near k = (0, 1, 0.17). Here k is in the reciprocal axes of the conventional cell.", "Between the two edge states HSE06 gives a gap of 2.29 eV, one step of GW from it gives 3.04, QSGW gives 3.38 and QSGW with the vertex gives 3.05."], "on_the_method": {"uncertainty_of_the_calculation": {"band gap": "0.24 eV"}}}, "run_times": {"this_calculation": ["Our DFT code, G₀W₀@HSE06 quasiparticle energies with their ground state, 2 runs (16 atoms, 1,211 bands, 100 eV screening cutoff): 27 s (4 k-points) and 4.5 min (12 k-points) on 16 vCPUs.", "Our DFT code, G₀W₀@r²SCAN quasiparticle energies with their ground state, 2 runs (16 atoms, 2 k-points): 27 s (1,211 bands, 100 eV screening cutoff) and 41 s (1,295 bands, 105 eV screening cutoff) on 4 vCPUs (AMD EPYC).", "Our DFT code, G₀W₀@r²SCAN quasiparticle energies with their ground state (16 atoms, 2 k-points, 2,441 bands, 165 eV screening cutoff): 55 s on 16 vCPUs (AMD EPYC).", "Our DFT code, G₀W₀@r²SCAN quasiparticle energies with their ground state (16 atoms, 2 k-points, 4,720 bands, 260 eV screening cutoff): 2.0 min on 60 vCPUs (AMD EPYC).", "Our DFT code, r²SCAN+rVV10 single point with band energies, 2 runs (16 atoms, 24 k-points): 20 s (bands at 1 k-point) and 32 s (bands at 4 k-points) on 4 vCPUs."]}}